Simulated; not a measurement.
{"formula": "Sc5Ag", "space_group": "Cm", "property": "orbital make-up of the electronic states", "method": {"name": "r²SCAN, with Löwdin's projections of the states", "program": "our DFT code", "known_error": "In our tests on 61 crystals, our DFT code and VASP agreed within 0.05 eV on a centre and 1 point on a share nine times in ten, but another choice of orbitals often changes a share by 10 to 60% of itself, and typically moves a centre by 0.1 eV, or by 0.3 for an early metal's d and 0.7 for a metal's p."}, "notes": ["Our DFT code projects the states on free atoms' orbitals, made orthogonal by Löwdin's method, and our own script averages over energy, so counts and shares are approximate.", "A shell's centre is the mean energy of the middle 80% of its filled states, over all its element's atoms, and its marks are the means around their 10% and 90% points. Its count includes its share of the bonds, so a formally empty shell has one too.", "Energies are from the Fermi level, and states are counted down to −12 eV, or −17 for Sc 3d. A shell may have gaps between its marks, so its centre is a mean and needn't be a level. Weight in a distant band can pull a mark far out, and the centre too.", "Densities of states are of both spins, and are converged to about 5%, except beside narrow peaks and in dips. Those at the Fermi level are averaged over about 0.1 eV, so beside a steep edge they take in its tail.", "The rest of the states lies in shells that aren't named, such as most elements' outer s, or in no orbital, as between the atoms. Most metals' empty p shells aren't projected on, so their neighbours' counts and shares take in part of that weight.", "The d shell of Sc is wide enough to take in part of the neighbours' states, so its weight in the filled states and at the Fermi level can be too high."], "caution": "The crystal's structure or ground state is in some doubt; see the notes after the results.", "structure": {"cell": {"a": 16.017, "b": 3.365, "c": 5.267, "beta": 99.02}, "sites": [["Sc", "2a", 0, 0, 0], ["Sc", "2a", 0.1266, 0, 0.5468], ["Sc", "2a", 0.3203, 0, 0.9171], ["Sc", "2a", 0.4486, 0, 0.4724], ["Sc", "2a", 0.7812, 0, 0.3997], ["Ag", "2a", 0.6501, 0, 0.9927]], "relaxed_in": "r²SCAN", "starting_structure": "a calculated one from the Alexandria database"}, "values": {"filled_shells": {"Sc 3d": {"electrons_per_atom": 1.9, "centre_eV": -0.97, "lower_mark_eV": -2.6, "upper_mark_eV": -0.2}, "Ag 4d": {"electrons_per_atom": 9.7, "centre_eV": -5.24, "lower_mark_eV": -5.5, "upper_mark_eV": -4.9}}, "states_at_the_fermi_level_per_eV_per_atom": 0.74, "mean_states_per_eV_per_atom_in_ranges_from_the_fermi_level": {"−1.5 to 0 eV": 1.02, "−0.3 to 0 eV": 0.98, "0 to 0.3 eV": 0.85, "0 to 1.5 eV": 1.44}, "shares_at_the_fermi_level_percent": {"Sc 3d": 83, "Ag 4d": 1, "the rest": 16}, "states_at_the_fermi_level_per_eV_per_atom_of_its_element": {"Sc 3d": 0.74, "Ag 4d": 0.041}}, "ground_state": {"method": "r²SCAN", "program": "our DFT code", "energy_above_hull_meV_per_atom": 67, "magnetic_order": "antiferromagnetic"}, "notes_on_the_results": {"notes": ["Within 1.5 eV of the Fermi level the density of states, per eV and atom and averaged over about 0.1 eV, is highest (1.84) at +1.05 eV. Within 1.5 eV of the Fermi level it is lowest (0.71) at +0.05 eV.", "The remaining notes are on the crystal's structure and ground state.", "The crystal's relaxation began in space group Amm2 with 6 atoms in the primitive cell, and didn't keep that symmetry.", "Another structure of this formula, one from Alexandria in space group P4/mmm, lies 16 meV per atom below the crystal.", "DFT often gives a metal weak moments that the real one lacks, so this one's may not be real."]}, "run_times": {"this_property": ["Our DFT code, r²SCAN single point with density of states (12 atoms, 11×11×11 k-mesh, 20×20×20 k-mesh for the density of states, spin-polarised): 22 min on 16 vCPUs (Intel Xeon)."]}}